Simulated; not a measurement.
{"formula": "In4Br7", "space_group": "R-3m", "property": "Bader charges", "method": {"name": "r²SCAN+rVV10, with Bader's analysis of the density", "program": "our DFT code", "known_error": "In our tests on over 100 crystals, our DFT code's and VASP's mean charges of an element differed by 0.01 e in the median, and by about 0.3 e at most, in perchlorates, where our DFT code's match a calculation with all the electrons."}, "notes": ["Sites are numbered by element in the order of the structure's list, and are given only where an element's atoms differ by 0.05 e or more.", "A Bader charge is not an oxidation state: in a salt it's usually smaller, and in an alloy it also counts how the atoms share the space.", "Our own script averages the atoms' charges, and gives any maximum of the density on a bond between two like atoms of a non-metal or metalloid to those atoms.", "The remaining notes are on the crystal's structure and ground state.", "A real form can lie above another if it is made at high pressure or temperature. DFT can also misrank two forms, as r²SCAN puts rutile above anatase, and hcp Co above bcc.", "The gap of a halide in r²SCAN+rVV10 is typically 25 to 35% too narrow, by our tests."], "values": {"mean_charges_e": {"In": 1.03, "Br": -0.59}, "charges_of_unlike_sites_e": {"In1": 1.51, "In2": 0.79, "In3": 0.78, "In4": 1.44, "In5": 0.76, "Br1": -0.59, "Br2": -0.56, "Br3": -0.62}, "mean_basin_volumes_Å3": {"In": 27.5, "Br": 38.0}}, "structure": {"cell": {"a": 7.524, "c": 46.01}, "sites": [["In", "3a", 0, 0, 0], ["In", "3b", 0, 0, 0.5], ["In", "6c", 0, 0, 0.0839], ["In", "6c", 0, 0, 0.2091], ["In", "6c", 0, 0, 0.3514], ["Br", "6c", 0, 0, 0.1544], ["Br", "18h", 0.1532, 0.8468, 0.4386], ["Br", "18h", 0.168, 0.832, 0.9664]], "relaxed_in": "r²SCAN+rVV10", "starting_structure": "a measured one from the Crystallography Open Database"}, "ground_state": {"method": "r²SCAN+rVV10", "program": "our DFT code", "energy_above_hull_meV_per_atom": 35, "magnetic_order": "none"}, "notes_on_the_results": {"notes": ["The remaining notes are on the crystal's structure and ground state.", "Another structure of this formula, one from the Materials Project in space group C2/c, lies 7 meV per atom below the crystal."]}, "run_times": {"this_property": ["Our DFT code, r²SCAN+rVV10 single point with Bader charges (22 atoms, 50 k-points): 15 s on 16 vCPUs (AMD EPYC)."]}}